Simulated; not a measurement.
{"material": "amorphous B₆₁Al₃₉ oxide", "family": "silicate glasses and oxynitrides", "design": {"base": "B", "second": "Al", "second_percent": 39, "third": null, "third_percent": 0, "fourth": null, "fourth_percent": 0, "nitrogen": 0}, "nominal_atomic_percent": {"Al": 15.6, "B": 24.4, "O": 60.0}, "method": "The learned potential PET-MAD-S 1.6 cooled 6 melts of about 100 atoms (starting temperature 3200 to 3600 K) at 87 to 99 K/ps, with its pressure corrected to DFT's, to 45% of their starting temperature, and then to 300 K in a few ps. r²SCAN+rVV10 then relaxed each glass's atoms and volume at 0 K. Springs kept the hot anions from pairing. So fast a quench leaves more disorder than a real glass has, and the composition may really crystallise or unmix. VASP then calculated the cells in r²SCAN+rVV10 at one k-point, without spin. A cell counts as relaxed if no force is over 0.15 eV/Å. A learned potential proposes how the ions follow a strain or a field, and directions in which it slides are pinned. That can leave one cell's modulus a fifth too high. The moduli are Voigt's averages, an upper bound. Neighbours are counted within 1.32 times the cation's usual distance to its three nearest anions, and their means are over the cations. The mean bond length averages each kind of bond's median. The formation energy is from the elements' crystals and molecules, whose runs had their own cutoff and k-meshes, with no correction. The electrons' responses are plain r²SCAN's. The spectrum is of independent electrons on a finer mesh, with the empty bands raised by HSE06's shift. Tauc's line is fitted where α is 30,000 to 200,000 per cm, and no gap is given where it ends well below the cells' lowest transitions. The index is at 633 nm, from ε∞ in a finite field, with that spectrum's dispersion.", "check_against_measurements": {"summary": "Against measurements on dense films and bulk glasses of oxides and oxynitrides, this method's mean error, and its root-mean-square error in a change, were: density 1% low and 5% (45 cases); Young's modulus 18% low and 21% (29 cases); index 1% high and 3% (34 cases); dielectric constant κ 3% low and 37% (76 cases); Tauc gap 13% low and 23% (31 cases, and 1 with no value). Over amorphous materials of all sorts, they were 1% high and 2% for 50 bond lengths, and 1% high and 13% for 53 coordination numbers. No formation energy or thermal conductivity was compared.", "properties": {"density": {"bar": "met", "least_change_taken_as_resolved": "12%"}, "Young's modulus": {"bar": "missed, with an error in a change of 21% (23% among films), against a bar of 11% and 64% for predicting no change", "least_change_taken_as_resolved": "26%"}, "refractive index": {"bar": "missed, with an error in a change of 4.1% among films, against a bar of 3.5% and 19% for predicting no change", "least_change_taken_as_resolved": "7%"}, "dielectric constant κ": {"bar": "missed, with an error in a change of 37% (45% among films), against a bar of 15% and 90% for predicting no change", "least_change_taken_as_resolved": "57%"}, "Tauc gap": {"bar": "missed, with an error in a change of 23%, against a bar of 9% and 39% for predicting no change", "least_change_taken_as_resolved": "26%"}, "mean bond length": {"bar": "missed, with an error in a change of 2.7% among films, against a bar of 2% and 22% for predicting no change", "least_change_taken_as_resolved": "4%"}, "mean coordination number": {"bar": "missed, with an error in a change of 13% (15% among films), against a bar of 10% and 69% for predicting no change", "least_change_taken_as_resolved": "17%"}}}, "density_g_per_cm3": {"mean": 2.362, "standard_error": 0.059, "cells": 6}, "youngs_modulus_gpa": {"mean": 60.815, "standard_error": 3.734, "cells": 5}, "refractive_index": {"mean": 1.539, "standard_error": 0.007, "cells": 4}, "static_dielectric_constant": {"mean": 5.095, "standard_error": 0.044, "cells": 4}, "tauc_gap_ev": {"mean": 6.885, "standard_error": 0.039, "cells": 4}, "mean_coordination": {"mean": 3.671, "standard_error": 0.039, "cells": 6}, "mean_bond_length_angstrom": {"mean": 1.588, "standard_error": 0.005, "cells": 6}, "formation_energy_ev_per_atom": {"mean": -2.766, "standard_error": 0.009, "cells": 6}, "reuss_lower_bound_on_youngs_modulus_gpa": 51.635, "neighbours": {"Al": {"O": {"number": 4.564, "median_distance_angstrom": 1.813}}, "B": {"O": {"number": 3.096, "median_distance_angstrom": 1.374}}, "O": {"Al": {"number": 1.192, "median_distance_angstrom": 1.813}, "B": {"number": 1.256, "median_distance_angstrom": 1.374}}}, "spectrum": {"note": "Near and below the gap it includes the defect states that so fast a quench leaves.", "photon_energy_ev": [5.9, 6.4, 6.9, 7.4, 7.9, 8.4, 8.9, 9.4, 9.9], "epsilon_2": [0.001, 0.008, 0.041, 0.098, 0.236, 0.418, 0.803, 1.267, 1.82]}, "notes_on_the_results": {"remarks": ["Cell 6 gave no elastic constants.", "HSE06's highest filled and lowest empty levels at Γ, which may be a defect's, lie 5.88, 6.32, 6.21, 6.52 eV apart in the cells. It puts the six levels on each side of the gap 1.16 eV further apart, on average, than r²SCAN does.", "Tauc's line is fitted to the cells' mean r²SCAN spectrum of independent electrons, raised by that much, where α is 30,000 to 200,000 cm⁻¹. α first reaches 10,000 cm⁻¹ at 7.00 eV and 100,000 cm⁻¹ at 8.45 eV.", "The cells' own indices are 1.555, 1.529, 1.525, 1.545, and those cells' mean density is 2.295 g/cm³."]}, "run_times": ["melt and quench on the learned potential PET-MAD-S 1.6 (with VASP's single points, to correct its pressure), 6 runs (100 atoms): 3,479 to 6,987 s each on 4 vCPUs (AMD EPYC, Intel Xeon).", "r²SCAN+rVV10 relaxation in VASP, 6 runs (100 atoms): 214 to 363 s each on 16 vCPUs (AMD EPYC).", "r²SCAN response to a field in VASP, 4 runs (100 atoms): 821 to 1,258 s each on 16 vCPUs (AMD EPYC, Intel Xeon).", "r²SCAN+rVV10 force constants in VASP, 4 runs (100 atoms): 453 to 634 s each on 16 vCPUs (AMD EPYC, Intel Xeon).", "r²SCAN+rVV10 elastic constants in VASP, 6 runs (100 atoms): 553 to 1,588 s each on 16 vCPUs (AMD EPYC, Intel Xeon).", "HSE06 levels in VASP, 4 runs (100 atoms): 97 to 132 s each on 16 vCPUs (AMD EPYC, Intel Xeon).", "r²SCAN optical spectrum in VASP, 4 runs (100 atoms): 289 to 516 s each on 16 vCPUs (AMD EPYC, Intel Xeon)."]}